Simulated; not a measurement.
{"formula": "La2C", "space_group": "Cmce", "property": "Bader charges", "method": {"name": "r²SCAN+rVV10, with Bader's analysis of the density", "program": "our DFT code", "known_error": "In our tests on over 100 crystals, our DFT code's and VASP's mean charges of an element differed by 0.01 e in the median, and by about 0.3 e at most, in perchlorates, where our DFT code's match a calculation with all the electrons."}, "notes": ["A Bader charge is not an oxidation state: in a salt it's usually smaller, and in an alloy it also counts how the atoms share the space.", "Our own script averages the atoms' charges, and gives any maximum of the density on a bond between two like atoms of a non-metal or metalloid to those atoms.", "Electrons between the atoms, as in an electride, count as an atom's unless the density has a maximum there."], "structure": {"cell": {"a": 3.712, "b": 6.461, "c": 13.764}, "sites": [["La", "8f", 0, 0.1642, 0.3947], ["C", "4a", 0, 0, 0]], "relaxed_in": "r²SCAN+rVV10", "starting_structure": "a calculated one from the Alexandria database"}, "values": {"mean_charges_e": {"La": 0.98, "C": -1.96}, "mean_basin_volumes_Å3": {"La": 32.4, "C": 17.8}}, "ground_state": {"method": "r²SCAN+rVV10", "program": "our DFT code", "energy_above_hull_meV_per_atom": 0, "magnetic_order": "none"}, "repeats": [{"of": "Bader's analysis", "report": ["The program critic2 divided VASP's r²SCAN+rVV10 density of our DFT code's structure among the atoms by Bader's method.", "Bader charges, in e, as each element's mean: La +0.97 and C −1.94."]}], "run_times": {"this_property": ["Our DFT code, r²SCAN+rVV10 single point with Bader charges (6 atoms, 588 k-points): 15 s on 4 vCPUs (AMD EPYC)."]}}